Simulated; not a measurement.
{"formula": "LuBi3O4Cl4", "space_group": "Amm2", "property": "orbital make-up of the electronic states", "method": {"name": "r²SCAN+rVV10, with Löwdin's projections of the states", "program": "our DFT code", "known_error": "In our tests on 61 crystals, our DFT code and VASP agreed within 0.05 eV on a centre and 1 point on a share nine times in ten, but another choice of orbitals often changes a share by 10 to 60% of itself, and typically moves a centre by 0.1 eV, or by 0.3 for an early metal's d and 0.7 for a metal's p."}, "notes": ["Our DFT code projects the states on free atoms' orbitals, made orthogonal by Löwdin's method, and our own script averages over energy, so counts and shares are approximate.", "A shell's centre is the mean energy of the middle 80% of its filled states, over all its element's atoms, and its marks are the means around their 10% and 90% points. Its count includes its share of the bonds, so a formally empty shell has one too.", "What a shell has below the lowest energy that is counted, as in the 2s bands of N, O and F, is left out, so its count can be short.", "Energies are from the valence-band top, and states are counted down to −12 eV, or −17 for Bi 6s. A shell may have gaps between its marks, so its centre is a mean and needn't be a level. Weight in a distant band can pull a mark far out, and the centre too.", "The shares of the highest filled and the lowest empty state are means over any states that are degenerate with them. Those within 0.3 eV can differ, since a flatter band nearby can outweigh that state.", "The rest of the states lies in shells that aren't named, such as most elements' outer s, or in no orbital, as between the atoms. Most metals' empty p shells aren't projected on, so their neighbours' counts and shares take in part of that weight.", "The d shell of Lu is wide enough to take in part of the neighbours' states, so its weight in the filled states can be too high.", "r²SCAN puts Lu's filled 4f levels too high, so their centre is too shallow.", "These states are calculated without spin–orbit coupling, which would split Bi 6p and Lu 4f.", "The remaining notes are on the crystal's structure and ground state.", "Without spin–orbit coupling, a wide gap in r²SCAN+rVV10 of an oxide of Bi is typically within about 10% of the measured edge of absorption.", "With spin–orbit coupling a gap in r²SCAN+rVV10 is usually too narrow, so it needn't be nearer the real one than the gap without."], "structure": {"cell": {"a": 3.809, "b": 7.727, "c": 14.831}, "sites": [["Lu", "2a", 0, 0, 0], ["Bi", "2a", 0, 0, 0.4967], ["Bi", "4e", 0.5, 0.2467, 0.164], ["O", "2b", 0.5, 0, 0.0814], ["O", "2b", 0.5, 0, 0.5781], ["O", "4d", 0, 0.25, 0.0778], ["Cl", "2a", 0, 0, 0.2611], ["Cl", "2a", 0, 0, 0.7539], ["Cl", "4e", 0.5, 0.2184, 0.9097]], "relaxed_in": "r²SCAN+rVV10", "starting_structure": "a calculated one, made by putting other elements into a structure from the Materials Project or the Crystallography Open Database and relaxing it with the learned potential PET-OMat"}, "values": {"filled_shells": {"Lu 5d": {"electrons_per_atom": 1.2, "centre_eV": -2.77, "lower_mark_eV": -5.1, "upper_mark_eV": -1.2}, "Lu 4f": {"electrons_per_atom": 14.0, "centre_eV": -2.69, "lower_mark_eV": -2.9, "upper_mark_eV": -2.3}, "Bi 6s": {"electrons_per_atom": 1.8, "centre_eV": -8.1, "lower_mark_eV": -9.9, "upper_mark_eV": -0.9}, "Bi 6p": {"electrons_per_atom": 1.3, "centre_eV": -3.47, "lower_mark_eV": -4.9, "upper_mark_eV": -1.3}, "O 2p": {"electrons_per_atom": 5.0, "centre_eV": -2.59, "lower_mark_eV": -5.6, "upper_mark_eV": -0.8}, "Cl 3p": {"electrons_per_atom": 5.5, "centre_eV": -1.76, "lower_mark_eV": -3.6, "upper_mark_eV": -0.7}}, "shares_within_0.3_eV_of_the_valence_band_top_percent": {"Cl 3p": 45, "O 2p": 32, "Bi 6s": 16, "Bi 6p": 4, "Lu 4f": 1, "the rest": 1}, "shares_within_0.3_eV_of_the_conduction_band_bottom_percent": {"Bi 6p": 76, "O 2p": 3, "Cl 3p": 2, "Lu 5d": 2, "Bi 6s": 2, "the rest": 16}, "shares_of_the_highest_filled_state_percent": {"Cl 3p": 42, "O 2p": 34, "Bi 6s": 18, "Bi 6p": 3, "Lu 4f": 1, "the rest": 1}, "shares_of_the_lowest_empty_state_percent": {"Bi 6p": 78, "Lu 5d": 2, "Bi 6s": 2, "O 2p": 1, "the rest": 16}}, "ground_state": {"method": "r²SCAN+rVV10", "program": "our DFT code", "energy_above_hull_meV_per_atom": 7, "magnetic_order": "none"}, "run_times": {"this_property": ["Our DFT code, r²SCAN+rVV10 single point with density of states (12 atoms, 112 k-points, 960-point k-mesh for the density of states): 52 s on 16 vCPUs (Intel Xeon)."]}}